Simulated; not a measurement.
{"formula": "Rb4Th2(P2Se6)3", "space_group": "P-1", "property": "point defect", "of": {"defect": "Cl on Se's site", "site": ["Se", "2i", 0.2734, 0.0296, 0.9793]}, "method": {"name": "HSE06 supercell at one k-point, with the atoms held where r²SCAN+rVV10 left them after a search in PBEsol, and corrected for its size", "program": "VASP 6.6.1, with our DFT code for the band gap and the permittivities, and pydefect 0.10.1 for the correction"}, "notes": ["VASP then ran HSE06 on four of the defect's structures and on the perfect cell, with the atoms held. Those are the states that were stable in r²SCAN or might become so, and the hybrid hasn't tested any other charge. The valence-band top is the perfect cell's highest level, moved by r²SCAN's step from its k-point to the true top, and the gap of 2.3 eV is HSE06's by our DFT code. These values leave out spin–orbit coupling, which hardly changes the ground state's gap.", "Only the nearest neighbours are listed, so longer bonds may be left out.", "The remaining notes are on the crystal's structure and ground state.", "A measured crystal that otherwise matches it is reported with a distortion to a lower symmetry, which the calculated one lacks.", "The gap in r²SCAN+rVV10 is typically 20 to 30% too narrow, by our tests."], "caution": "Some of these results are doubtful; see the notes after them.", "values": {"host_band_gap_eV": 2.33, "stable_charges": [1, -1], "transition_levels": [{"charges": "+1/-1", "above_valence_band_eV": 1.23, "below_conduction_band_eV": 1.11}]}, "structure": {"cell": {"a": 10.3, "b": 10.546, "c": 16.693, "alpha": 90.4, "beta": 107.74, "gamma": 91.85}, "sites": [["Rb", "2i", 0.0239, 0.2521, 0.0321], ["Rb", "2i", 0.2585, 0.3186, 0.3705], ["Rb", "2i", 0.296, 0.8296, 0.6522], ["Rb", "2i", 0.4541, 0.7394, 0.9597], ["Th", "2i", 0.1948, 0.7755, 0.2784], ["Th", "2i", 0.2266, 0.2813, 0.6705], ["P", "2i", 0.0444, 0.9579, 0.7739], ["P", "2i", 0.0704, 0.5764, 0.4906], ["P", "2i", 0.2154, 0.085, 0.8512], ["P", "2i", 0.2739, 0.5695, 0.1218], ["P", "2i", 0.4599, 0.4948, 0.2152], ["P", "2i", 0.4911, 0.9285, 0.4466], ["Se", "2i", 0.0053, 0.9419, 0.351], ["Se", "2i", 0.0126, 0.2454, 0.4858], ["Se", "2i", 0.0313, 0.5647, 0.3518], ["Se", "2i", 0.0996, 0.7644, 0.7789], ["Se", "2i", 0.1105, 0.2711, 0.8271], ["Se", "2i", 0.1139, 0.0019, 0.1673], ["Se", "2i", 0.1237, 0.5171, 0.1871], ["Se", "2i", 0.2448, 0.4886, 0.0001], ["Se", "2i", 0.2734, 0.0296, 0.9793], ["Se", "2i", 0.2725, 0.5155, 0.5657], ["Se", "2i", 0.2945, 0.1129, 0.5379], ["Se", "2i", 0.2959, 0.7768, 0.1279], ["Se", "2i", 0.3574, 0.4507, 0.8195], ["Se", "2i", 0.3692, 0.7668, 0.4687], ["Se", "2i", 0.3741, 0.0831, 0.7886], ["Se", "2i", 0.3789, 0.0112, 0.3269], ["Se", "2i", 0.4181, 0.2947, 0.2186], ["Se", "2i", 0.468, 0.6175, 0.3277]], "relaxed_in": "r²SCAN+rVV10", "starting_structure": "a measured one from the Crystallography Open Database"}, "ground_state": {"method": "r²SCAN+rVV10", "program": "our DFT code", "energy_above_hull_meV_per_atom": 0, "magnetic_order": "none"}, "notes_on_the_results": {"notes": ["Charges from +1 to −1 were calculated, in a supercell of 60 atoms whose images lie 10.3 Å apart. There, at one mean-value k-point, away from Γ, VASP relaxed 13 defect structures with PBEsol, and then, with r²SCAN+rVV10, the best at each charge that the defect held. A relaxation stops, often at its first step in the second functional, once it is predicted to gain under 4 meV more in the first or 8 meV in the second, and that gain is counted. One that runs out of steps may have up to 50 meV left. The size correction (after Kumagai and Oba) uses a static permittivity of 9.2 to 11.9 by axis. Of three sites it is on the one that is lowest at a charge of +1, by 0.41 and 0.49 eV in PBEsol. Its other charges were started only there, and on another site its levels may differ. Of the 36 sites that Se has, only three were calculated.", "As the Fermi level rises through the gap, the defect's charge goes from +1 to −1. (+1/−1) lies 1.23 eV above the valence-band top and 1.11 eV below the conduction-band bottom. It takes more than one electron at once (negative U), and there the charge 0 lies 0.33 eV higher.", "Counting from the valence-band top, the study from r²SCAN+rVV10's energies, in the same gap, has (+1/−1) at 1.13 eV.", "At a charge of +1, it has 1 P at 2.07 Å, where Se had 1 P at 2.13 Å, and lies 0.3 Å off the site. At a charge of −1, it has 3 Se at 3.12 to 3.72 Å, 2 Rb at 3.23 to 3.38 Å and 1 P at 3.25 Å, where Se had 1 P at 2.13 Å, and lies 1.2 Å off the site.", "Much of the conduction-band bottom lies on Th, whose 5f levels r²SCAN+rVV10 misplaces, so the defect's levels are less sure than usual.", "The remaining notes are on the crystal's structure and ground state.", "The crystal's relaxation began in space group P1 with 60 atoms in the primitive cell, and ended within 0.03 Å of the higher symmetry of space group P-1."], "on_the_method": {"known_error": "Twenty donors' levels were 0.13 eV from measured ones on average, but the eight deeper than 0.1 eV were 0.3 off and the worst 1.2."}}, "run_times": {"this_property": ["Our DFT code, r²SCAN single point (60 atoms, 9 k-points): 5 s on one H100 GPU.", "Our DFT code, r²SCAN single point (60 atoms, 24 k-points): 73 s on 16 vCPUs (Intel Xeon).", "Our DFT code, r²SCAN single point with band energies, 4 runs (60 atoms): from 32 s (12 k-points, bands at 4 k-points) to 3.4 min (9 k-points, bands at 15 k-points) on 16 vCPUs (AMD EPYC), summing to 7.5 min.", "Our DFT code, HSE06 single point with band energies (60 atoms, 4 k-points, bands at 3 k-points): 37 min on 32 vCPUs (AMD EPYC).", "Our DFT code, r²SCAN DFPT Γ-point phonons, permittivity and Born charges with their ground state (60 atoms, 12 k-points, further k-points of its own for the field's response): 35 s on one H100 GPU.", "pydefect, finite-size charge corrections, 42 runs: 2 to 5 s each on 4 vCPUs, summing to 2.0 min.", "Its runs, timed or not, include those on the perfect crystal, and the semilocal search for the defect's structures."]}}